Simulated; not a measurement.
{"formula": "LaIn2AlS6", "space_group": "C2/c", "property": "spin–orbit splittings at the band edges", "method": {"name": "r²SCAN with spin–orbit coupling", "program": "dft", "known_error": "In our tests on 11 semiconductors with no atom heavier than tellurium, r²SCAN's split-off energies were typically 5% under the measured ones (in Carrier and Wei, arXiv:cond-mat/0403409), while its gaps are usually too narrow, and its spin splittings have had only one test against measurement (Sakano et al., arXiv:1205.3005)."}, "notes": ["The bands, and so the gap, were made self-consistent with spin–orbit coupling, with no atom moved.", "The crystal has an inversion, which with time reversal keeps every level twofold, so no band's spins are split.", "Coordinates of k are in the reciprocal axes of the conventional cell.", "The remaining notes are on the crystal's structure and ground state.", "The gap in r²SCAN+rVV10 is typically 20 to 30% too narrow, by our tests."], "structure": {"cell": {"a": 13.05, "b": 11.237, "c": 7.409, "beta": 113.32}, "sites": [["La", "4e", 0, 0.1618, 0.25], ["In", "8f", 0.1805, 0.4411, 0.1888], ["Al", "4e", 0, 0.8214, 0.25], ["S", "8f", 0.1098, 0.0578, 0.6541], ["S", "8f", 0.1264, 0.2459, 0.0313], ["S", "8f", 0.1363, 0.3867, 0.4726]], "relaxed_in": "r²SCAN+rVV10", "starting_structure": "a calculated one from the Alexandria database"}, "values": {"r²SCAN_gap_without_the_coupling_eV": 2.42, "r²SCAN_gap_with_the_coupling_eV": 2.42, "valence_top_at": "zone-boundary point k = (1, 0, 0)", "conduction_bottom_at": "near k = (0.42, 0, −0.21)", "valence_spin_splitting_meV": 0, "valence_spin_splitting_coefficient_α_eV_Å": 0, "conduction_spin_splitting_meV": 0, "conduction_spin_splitting_coefficient_α_eV_Å": 0}, "ground_state": {"method": "r²SCAN+rVV10", "program": "dft", "energy_above_hull_meV_per_atom": 106, "magnetic_order": "none"}, "notes_on_the_results": {"notes": ["Without the coupling, neither edge is a threefold level that lies clear of the other bands, so no split-off energy is given."]}, "run_times": {"this_property": ["r²SCAN single point (20 atoms, 24 k-points): 11 s on 4 vCPUs (AMD EPYC).", "r²SCAN single point (20 atoms, 75 k-points): 7 s on 16 vCPUs (AMD EPYC).", "r²SCAN single point with band energies (20 atoms, 24 k-points, bands at 67 k-points): 15 s on 16 vCPUs (AMD EPYC).", "r²SCAN single point with band energies (20 atoms, 24 k-points, bands at 10 k-points): 14 s on 4 vCPUs (AMD EPYC).", "r²SCAN+SOC single point with band energies (20 atoms, 24 k-points, with a search for the band edges over many further k-points): 33 s on 16 vCPUs (AMD EPYC).", "Together these used 16 vCPU-minutes."]}}